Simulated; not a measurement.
{"formula": "ScPd2Al", "space_group": "Fm-3m", "property": "pair of antisites", "of": {"defect": "Al and Sc on each other's sites", "charge": 0}, "method": {"name": "r²SCAN supercell, relaxed in a fixed cell", "program": "dft", "known_error": "It wasn't checked against measurement; in our tests larger cells changed it by up to 0.52 eV, and may change it by more where the two atoms aren't neighbours or leave their sites."}, "notes": ["Two nearby atoms of unlike elements, from among Al, Pd and Sc, were exchanged in a supercell of 64 atoms that repeats every 11.0 Å, and all atoms were relaxed in the fixed cell."], "caution": "The crystal's structure or ground state is in some doubt; see the notes after the results.", "structure": {"cell": {"a": 6.342}, "sites": [["Sc", "4a", 0, 0, 0], ["Pd", "8c", 0.25, 0.25, 0.25], ["Al", "4b", 0.5, 0.5, 0.5]], "relaxed_in": "r²SCAN", "starting_structure": "a calculated one from the Materials Project"}, "values": {"energy_to_exchange_two_nearby_atoms_eV": 0.92}, "ground_state": {"method": "r²SCAN", "program": "dft", "energy_above_hull_meV_per_atom": 0, "magnetic_order": "none"}, "notes_on_the_results": {"notes": ["The cheapest pair is Al–Sc (3.17 Å), whose exchange takes 0.92 eV.", "The mean distance to the atoms that were nearest to each site goes from 2.75 to 2.76 Å with Sc on Al's site (8 Pd) and from 2.75 to 2.64 Å with Al on Sc's site (8 Pd).", "A learned potential (PET-OMat) gave DFT its first guesses, and found no other low minimum by pushing the atoms around this pair, leaving aside any in which it goes back. Also relaxed: Al–Pd (2.75 Å), 0.70 eV higher. That comparison is only on the relaxation's coarser k-points. A further pair was relaxed only with that potential, which puts Pd–Sc (2.75 Å) higher, though it can misrank them.", "The remaining notes are on the crystal's structure and ground state.", "Learned potentials relaxed some other structures of this formula and put them higher, and DFT didn't calculate them, so one may still be lower."]}, "run_times": {"this_property": ["The learned potential PET-OMat, relaxations of a supercell with an antisite pair (64 atoms, 3 defect positions): 31 s on 16 vCPUs (AMD EPYC).", "r²SCAN relaxation in a fixed cell, 3 runs (64 atoms, 3×3×3 k-mesh): from 37 s (5 steps) to 40 s (4 steps) on 16 vCPUs (AMD EPYC), summing to 1.9 min.", "r²SCAN single point, 5 runs (64 atoms): from 56 s (3×3×3 k-mesh, spin-polarised) to 2.0 min (6×6×6 k-mesh) on 16 vCPUs (AMD EPYC), summing to 6.2 min.", "r²SCAN single point, 2 runs (4 atoms): 3 s (432 k-points) and 7 s (3,456 k-points) on 4 vCPUs (Intel Xeon).", "Together these used 2.3 vCPU-hours.", "Its runs, timed or not, include those on the perfect crystal."]}}